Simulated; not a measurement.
{"formula": "Y5Rh4Ge10", "space_group": "P4/mbm", "property": "Bader charges", "method": {"name": "r²SCAN, with Bader's analysis of the density", "program": "our DFT code", "known_error": "In our tests on over 100 crystals, our DFT code's and VASP's mean charges of an element differed by 0.01 e in the median, and by about 0.3 e at most, in perchlorates, where our DFT code's match a calculation with all the electrons."}, "notes": ["Sites are numbered by element in the order of the structure's list, and are given only where an element's atoms differ by 0.05 e or more.", "A Bader charge is not an oxidation state: in a salt it's usually smaller, and in an alloy it also counts how the atoms share the space.", "Our own script averages the atoms' charges, and gives any maximum of the density on a bond between two like atoms of a non-metal or metalloid to those atoms.", "Electrons between the atoms, as in an electride, count as an atom's unless the density has a maximum there."], "structure": {"cell": {"a": 12.986, "c": 4.293}, "sites": [["Y", "2a", 0, 0, 0], ["Y", "4h", 0.1127, 0.6127, 0.5], ["Y", "4h", 0.3252, 0.8252, 0.5], ["Rh", "8i", 0.0214, 0.2446, 0], ["Ge", "4g", 0.4329, 0.9329, 0], ["Ge", "8i", 0.1615, 0.7992, 0], ["Ge", "8j", 0.0031, 0.1586, 0.5]], "relaxed_in": "r²SCAN", "starting_structure": "a calculated one from the Materials Project"}, "values": {"mean_charges_e": {"Y": 1.71, "Rh": -1.02, "Ge": -0.44}, "charges_of_unlike_sites_e": {"Y1": 1.7, "Y2": 1.74, "Y3": 1.67, "Ge1": -0.87, "Ge2": -0.44, "Ge3": -0.24}, "mean_basin_volumes_Å3": {"Y": 15.5, "Rh": 20.2, "Ge": 20.4}}, "ground_state": {"method": "r²SCAN", "program": "our DFT code", "energy_above_hull_meV_per_atom": 1, "magnetic_order": "none"}, "run_times": {"this_property": ["Our DFT code, r²SCAN single point with Bader charges (38 atoms, 126 k-points): 55 s on 16 vCPUs (AMD EPYC)."]}}